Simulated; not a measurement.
{"material": "amorphous Fe₅₂Ni₂₄B₁₂Co₁₂", "nominal_atomic_percent": {"B": 12.0, "Co": 12.0, "Fe": 52.0, "Ni": 24.0}, "how_its_cells_were_made": "The learned potential PET-OMat-S 1.0 cooled 4 melts of about 100 atoms (starting temperature 2700 to 3100 K) at 75 to 85 K/ps, with its pressure corrected to DFT's, to 45% of their starting temperature, and then to 300 K in a few ps. VASP, in r²SCAN at one k-point, with collinear spin from a ferromagnetic start, then relaxed each glass's atoms and volume at 0 K. So fast a quench leaves more disorder than a real glass has, and the composition may really crystallise or unmix.", "cell": "Number 4 of 4. One cell's values scatter about the glass's.", "atoms_in_the_cell": {"B": 12, "Co": 12, "Fe": 52, "Ni": 24}, "structure": {"method": "A learned potential's quench, relaxed in r²SCAN by VASP.", "cubic_cell_side_angstrom": 10.272, "positions_angstrom": {"B": [[4.6, 5.92, 9.82], [3.65, 5.62, 3.73], [2.0, 9.92, 4.86], [9.48, 6.77, 8.18], [6.25, 0.48, 8.02], [8.92, 9.71, 2.41], [8.62, 4.82, 10.16], [1.31, 1.45, 9.74], [5.33, 4.88, 0.7], [0.29, 2.91, 2.97], [7.81, 5.54, 6.41], [9.8, 1.2, 0.11]], "Co": [[0.77, 0.83, 5.9], [8.73, 6.98, 10.12], [6.66, 4.79, 9.46], [10.22, 4.79, 3.57], [1.19, 3.11, 5.05], [8.97, 10.04, 6.16], [1.39, 2.5, 1.24], [9.52, 1.36, 2.14], [3.37, 4.15, 0.82], [9.7, 4.9, 5.82], [2.85, 9.97, 6.72], [5.63, 0.74, 2.4]], "Fe": [[2.78, 7.85, 7.79], [7.99, 2.75, 0.16], [5.16, 0.42, 6.04], [7.7, 3.53, 5.64], [7.3, 1.28, 6.24], [9.43, 2.27, 7.01], [5.54, 2.16, 4.21], [1.02, 6.39, 7.1], [10.22, 9.82, 4.0], [6.27, 6.63, 2.99], [0.72, 7.9, 9.42], [1.2, 5.7, 1.03], [7.59, 2.86, 2.88], [3.95, 6.38, 1.59], [6.68, 2.63, 8.27], [7.64, 8.27, 1.77], [3.13, 4.09, 6.98], [1.98, 3.73, 9.33], [4.27, 1.6, 8.08], [9.19, 9.4, 0.22], [9.38, 2.03, 4.55], [1.6, 1.25, 3.36], [4.73, 9.38, 8.09], [0.07, 8.14, 2.01], [6.83, 8.91, 9.46], [3.61, 3.78, 4.64], [7.63, 0.46, 3.84], [5.32, 0.44, 10.07], [5.03, 6.87, 8.0], [4.51, 3.94, 8.94], [6.3, 6.83, 0.35], [8.12, 5.72, 4.29], [0.24, 0.16, 8.5], [3.33, 1.85, 10.25], [5.64, 2.7, 0.86], [3.38, 10.15, 1.43], [5.9, 4.73, 4.63], [6.9, 9.01, 6.74], [9.04, 6.22, 2.06], [7.5, 0.56, 1.1], [4.06, 7.66, 3.62], [4.9, 4.26, 2.63], [8.31, 8.28, 4.14], [6.43, 6.97, 5.58], [7.21, 4.81, 1.62], [2.13, 4.17, 2.84], [3.11, 1.69, 5.5], [1.87, 1.84, 7.72], [5.36, 8.81, 1.67], [3.94, 10.27, 3.91], [4.53, 8.36, 5.92], [0.62, 8.76, 6.66]], "Ni": [[6.03, 9.02, 4.08], [2.57, 9.94, 9.28], [4.05, 6.06, 5.74], [4.24, 8.11, 9.97], [1.92, 6.63, 3.04], [0.83, 3.99, 7.33], [2.68, 6.06, 9.34], [0.11, 5.33, 9.23], [1.81, 5.41, 5.09], [9.76, 3.92, 1.33], [8.14, 0.75, 8.82], [0.07, 7.09, 4.41], [2.02, 9.04, 3.06], [2.26, 7.97, 0.91], [8.52, 4.41, 8.01], [7.38, 6.74, 8.06], [1.05, 0.0, 0.96], [6.05, 4.93, 7.09], [8.88, 8.67, 8.2], [2.26, 7.87, 5.26], [8.91, 7.25, 6.27], [5.21, 2.93, 6.35], [3.64, 2.17, 2.47], [10.06, 2.8, 9.25]]}}, "density": {"method": "The volume that VASP's r²SCAN gave after the learned potential's quench.", "known_error": "Against 31 measured amorphous metals it was 3% high on average, and its root-mean-square error in a change was 9%.", "g_per_cm3": 7.89}}